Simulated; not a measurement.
{"formula": "NaCr2CmO8", "space_group": "I-4m2", "property": "relaxed structure and formation energy", "method": {"name": "r²SCAN", "program": "dft", "known_error": "On compounds of Pa to Cm in our tests, with or without rVV10, it missed over 50 measured formation enthalpies by 0.07 to 0.08 eV per atom and 147 volumes by 2.2% on average."}, "notes": ["DFT took every step of the relaxation. No distortion of lower symmetry was looked for, except any that an order of spins or orbitals brings, so the crystal may be unstable against one.", "The values with spin–orbit coupling rest on a further run, with no atom moved and the spins started along c. All the others leave it out. With Pa to Cm we haven't tested the coupling's effect on the formation energy against measurement, and it can differ much between functionals and between programs.", "The hull is built from a list of measured and predicted phases of these elements, in the same method. Most of those were relaxed by a learned potential and then loosely by DFT, which in a few left the potential's cell as it was.", "In our tests the cohesive energies of 22 transition metals missed by 0.4 eV per atom on average, and a compound carries its elements' errors in proportion.", "In our tests the cohesive energies of Th to Cm missed by up to 1 eV per atom.", "The density takes Cm's mass number as 247.", "A label such as Cr1 counts that element's sites, in the structure's order.", "Our list of phases has no other structure of this formula, so none was compared.", "Nearly all the compounds of Cm from which the hull is built are copies of like elements' compounds, so a missing competing phase is likelier than usual.", "Curium has no stable isotope, so this crystal is radioactive.", "Its gap is called direct or indirect in the zone of the magnetic cell, which is twice as large as the crystal's primitive cell and folds its bands.", "The gap in r²SCAN is typically 20 to 30% too narrow, by our tests.", "With spin–orbit coupling a gap in r²SCAN is usually too narrow, so it needn't be nearer the real one than the gap without.", "r²SCAN can choose the wrong magnetic order, or give one to a crystal that really has none."], "values": {"formation_energy_eV_per_atom": -2.346, "energy_above_hull_meV_per_atom": 0, "cohesive_energy_eV_per_atom": 5.23, "band_gap_eV": 2.03, "gap_is_direct": true, "least_direct_gap_eV": 2.03, "density_g_per_cm3": 5.04, "volume_Å3_per_atom": 13.78, "magnetic_order": "antiferromagnetic", "kind_of_order_is_decided_in_this_method": true, "net_moment_μB_per_formula_unit": 0.0, "formation_energy_with_spin_orbit_eV_per_atom": -2.341, "band_gap_with_spin_orbit_eV": 1.42, "dimensions_of_bonding": 3, "is_polar": false, "nearest_neighbours_Å": {"Cr–O": 1.64, "Cm–O": 2.38, "Na–O": 2.4}, "neighbours": {"Na": "8 O (4 at 2.40 and 4 at 2.55 Å) [distorted NaO₈ triangular dodecahedron]", "Cr1": "4 O at 1.64 Å [CrO₄ tetrahedron]", "Cr2": "4 O at 1.64 Å [CrO₄ tetrahedron, angles 103 to 113°]", "Cm": "8 O (4 at 2.38 and 4 at 2.48 Å) [distorted CmO₈ triangular dodecahedron]", "O1": "1 Cr at 1.64 Å, 1 Cm at 2.38 Å and 1 Na at 2.55 Å", "O2": "1 Cr at 1.64 Å, 1 Na at 2.40 Å and 1 Cm at 2.48 Å"}, "shortest_distances_of_other_pairs_Å": {"Na–Cr": 3.15, "Cr–Cm": 3.15, "Na–Cm": 3.95, "Cr–Cr": 3.95}, "lowest_mixture_of_other_formulas": [{"formula": "Cr3Cm2O12", "space_group": "Fddd", "share_of_atoms": 0.708, "formation_energy_eV_per_atom": -2.402, "structure_is_by_analogy": true}, {"formula": "Na2CrO4", "space_group": "Cmcm", "share_of_atoms": 0.292, "formation_energy_eV_per_atom": -2.063, "structure_is_from": "the Materials Project"}], "energy_above_that_mixture_meV_per_atom": -43}, "structure": {"cell": {"a": 7.247, "c": 6.295}, "sites": [["Na", "2a", 0, 0, 0], ["Cr", "2b", 0, 0, 0.5], ["Cr", "2c", 0, 0.5, 0.25], ["Cm", "2d", 0, 0.5, 0.75], ["O", "8i", 0.1827, 0, 0.3464], ["O", "8i", 0.3227, 0, 0.9124]], "relaxed_in": "r²SCAN", "before_relaxation": {"source": "a guess, made by putting other elements into another crystal's structure, with its cell estimated from like compounds, by learned potentials and a fit to DFT's volumes", "space_group": "I-4m2", "cell": {"a": 7.255, "c": 6.405}, "sites": [["Na", "2a", 0, 0, 0], ["Cr", "2b", 0, 0, 0.5], ["Cr", "2c", 0, 0.5, 0.25], ["Cm", "2d", 0, 0.5, 0.75], ["O", "8i", 0.1835, 0, 0.346], ["O", "8i", 0.3229, 0, 0.9132]]}}, "notes_on_the_results": {"notes": ["Through its 8 O, Na shares edges with 2 Cr and 4 Cm, and corners with 4 Cr. Through its 4 O, Cr1 shares edges with 2 Na, and corners with 4 Cm. Through its 4 O, Cr2 shares edges with 2 Cm, and corners with 4 Na. Through its 8 O, Cm shares edges with 4 Na and 2 Cr, and corners with 4 Cr.", "The formation energy is relative to bcc Na, antiferromagnetic bcc Cr, antiferromagnetic distorted double hcp Cm and O₂ molecules.", "The relaxed crystal is itself among the listed phases, one built by analogy with a form of NaCeCr₂O₈."]}, "run_times": {"relaxation_and_ground_state": ["r²SCAN single point, 7 runs (spin-polarised): from 13 s (12 atoms, 4×4×4 k-mesh, light settings) to 1.8 min (24 atoms, 32 k-points, light settings) on 4 vCPUs, summing to 5.0 min.", "r²SCAN single point, 3 runs (spin-polarised): from 28 s (48 atoms, 16 k-points, light settings) to 66 s (48 atoms, 4×4×4 k-mesh) on 16 vCPUs (Intel Xeon), summing to 2.6 min.", "r²SCAN relaxation (12 atoms, 4×4×4 k-mesh, spin-polarised, 6 steps): 55 s on 4 vCPUs (AMD EPYC).", "r²SCAN single point with band energies, 2 runs (24 atoms, 128 k-points, spin-polarised): 70 s (bands at 4 k-points) and 88 s (bands at 56 k-points) on 16 vCPUs (Intel Xeon).", "r²SCAN single point with band energies (24 atoms, 16 k-points, bands at 10 k-points, spin-polarised): 51 s on 4 vCPUs (AMD EPYC).", "r²SCAN+SOC single point with band energies, 2 runs (24 atoms, 16 k-points): 2.3 min (bands at 10 k-points) and 11 min (with a search for the band edges over many further k-points) on 16 vCPUs (Intel Xeon).", "Together these used 5.4 vCPU-hours."]}}